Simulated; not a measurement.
{"formula": "Ba2V2O7", "space_group": "P-1", "property": "orbital make-up of the electronic states", "method": {"name": "r²SCAN, with Löwdin's projections of the states", "program": "our DFT code", "known_error": "In our tests on 61 crystals, our DFT code and VASP agreed within 0.05 eV on a centre and 1 point on a share nine times in ten, but another choice of orbitals often changes a share by 10 to 60% of itself, and typically moves a centre by 0.1 eV, or by 0.3 for an early metal's d and 0.7 for a metal's p."}, "notes": ["Our DFT code projects the states on free atoms' orbitals, made orthogonal by Löwdin's method, and our own script averages over energy, so counts and shares are approximate.", "A shell's centre is the mean energy of the middle 80% of its filled states, over all its element's atoms, and its marks are the means around their 10% and 90% points. Its count includes its share of the bonds, so a formally empty shell has one too.", "What a shell has below the lowest energy that is counted, as in the 2s bands of N, O and F, is left out, so its count can be short.", "Energies are from the valence-band top, and states are counted down to −12 eV, or −17 for Ba 5p. A shell may have gaps between its marks, so its centre is a mean and needn't be a level. Weight in a distant band can pull a mark far out, and the centre too.", "The shares of the highest filled and the lowest empty state are means over any states that are degenerate with them. Those within 0.3 eV can differ, since a flatter band nearby can outweigh that state.", "The rest of the states lies in shells that aren't named, such as most elements' outer s, or in no orbital, as between the atoms. Most metals' empty p shells aren't projected on, so their neighbours' counts and shares take in part of that weight.", "The empty d shell of Ba is projected on for the shares, and not for the counts.", "The d shell of Ba is wide enough to take in part of the neighbours' states, so its weight in the filled states can be too high.", "These states are calculated without spin–orbit coupling, which would split Ba 5p.", "The remaining notes are on the crystal's structure and ground state.", "A crystal with this formula and space group has been made, but this one began from another, predicted structure, and needn't have the same arrangement of atoms.", "In our tests on thirteen oxides of pentavalent V, the gap in r²SCAN was from 13% narrower than the measured one to 30% wider, and more often wider."], "caution": "The crystal's structure or ground state is in some doubt; see the notes after the results.", "values": {"filled_shells": {"Ba 5p": {"electrons_per_atom": 5.9, "centre_eV": -9.94, "lower_mark_eV": -10.2, "upper_mark_eV": -8.9}, "V 3d": {"electrons_per_atom": 2.9, "centre_eV": -2.86, "lower_mark_eV": -3.7, "upper_mark_eV": -1.9}, "O 2p": {"electrons_per_atom": 4.9, "centre_eV": -1.77, "lower_mark_eV": -3.4, "upper_mark_eV": -0.3}}, "shares_within_0.3_eV_of_the_valence_band_top_percent": {"O 2p": 95, "Ba 5d": 2, "V 3d": 1, "the rest": 2}, "shares_within_0.3_eV_of_the_conduction_band_bottom_percent": {"V 3d": 76, "O 2p": 19, "Ba 5d": 2, "the rest": 3}, "shares_of_the_highest_filled_state_percent": {"O 2p": 95, "V 3d": 1, "Ba 5d": 1, "the rest": 2}, "shares_of_the_lowest_empty_state_percent": {"V 3d": 82, "O 2p": 14, "Ba 5d": 2, "the rest": 2}}, "structure": {"cell": {"a": 7.105, "b": 7.378, "c": 7.632, "alpha": 89.06, "beta": 63.13, "gamma": 84.05}, "sites": [["Ba", "2i", 0.1986, 0.4334, 0.2257], ["Ba", "2i", 0.2591, 0.8558, 0.8059], ["V", "2i", 0.2126, 0.947, 0.3433], ["V", "2i", 0.3324, 0.339, 0.7347], ["O", "2i", 0.0357, 0.8978, 0.6071], ["O", "2i", 0.1516, 0.2315, 0.9286], ["O", "2i", 0.2174, 0.4335, 0.5983], ["O", "2i", 0.2221, 0.7986, 0.1799], ["O", "2i", 0.3699, 0.1104, 0.2334], ["O", "2i", 0.3984, 0.5082, 0.8406], ["O", "2i", 0.4453, 0.8187, 0.4017]], "relaxed_in": "r²SCAN", "starting_structure": "a guess, made by putting other elements into another crystal's structure, and relaxing or resizing it with learned potentials"}, "ground_state": {"method": "r²SCAN", "program": "our DFT code", "energy_above_hull_meV_per_atom": 48, "magnetic_order": "none"}, "notes_on_the_results": {"notes": ["The highest energy at which Ba 5p holds most of the states is −9.69 eV, and the next band begins 5.75 eV above that.", "The remaining notes are on the crystal's structure and ground state.", "The crystal lies 48 meV per atom above another structure of this formula, one from the Materials Project in space group P-1 too but with its atoms arranged differently."]}, "run_times": {"this_property": ["Our DFT code, r²SCAN single point with density of states, 2 runs (22 atoms, 4×4×4 k-mesh, 576-point k-mesh for the density of states): 67 s each on 16 vCPUs (AMD EPYC).", "Of these, the runs added for the analysis of the shells (methods run: r²SCAN) used 18 vCPU-minutes.", "Of these, the runs added for the analysis of the band edges (methods run: r²SCAN) used 18 vCPU-minutes.", "A calculation may also rest on runs that weren't added for it."]}}